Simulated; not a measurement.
{"formula": "RbB5O6(OH)4·2H2O", "space_group": "Aea2", "property": "surface energy and band edges", "of": {"face": "(1 0 0)", "termination": "H, with O at 0.61 Å, O (out of O2H) at 0.85 Å, OH (out of O2H) at 0.99 Å, B at 1.46 Å, B at 1.62 Å and O at 2.80 Å beneath it as cut"}, "method": {"name": "r²SCAN+rVV10 on a slab, with HSE06 for the band edges that are marked so", "program": "dft", "known_error": "In our tests on ten faces, ionisation energies were on average 0.4 eV off in HSE06 and 0.8 in r²SCAN, and up to 1.1 and 1.7 too low (MgO), and seven faces' affinities 0.3 and 0.4 eV off on average, and up to 0.9 and 1.2; the surface energy is untested."}, "notes": ["The band edges are the crystal's own, and leave out the face's states in the gap.", "Layers, chains or molecules can stay where the learned potential left them, with forces under the limit, so the outer atoms' moves are unsure.", "The cut isn't flat, but goes round some atoms.", "The cut breaks 8.1 Rb–O (2.88 to 2.92 Å) bonds per nm², besides 4.0 H···O (1.64 Å) hydrogen bonds, for the two new faces together.", "The slab is bare and stoichiometric. A learned potential (PET-OMat) chose its cut and starting positions, from which r²SCAN+rVV10 relaxed it, with its middle held. A reconstruction may have been missed.", "The remaining notes are on the crystal's structure and ground state.", "The gap in r²SCAN+rVV10 is typically 20 to 30% too narrow, by our tests."], "caution": "Some of these results are doubtful; see the notes after them.", "structure": {"cell": {"a": 11.217, "b": 10.896, "c": 9.091}, "sites": [["Rb", "4a", 0, 0, -0.0015], ["H", "8b", -0.0052, 0.2405, 0.2633], ["H", "8b", 0.016, 0.1454, 0.6573], ["H", "8b", 0.1689, 0.3282, 0.2289], ["H", "8b", 0.2566, 0.1843, 0.1458], ["B", "4a", 0, 0, 0.4051], ["B", "8b", 0.1866, 0.4048, 0.8112], ["B", "8b", 0.2014, 0.0543, 0.5013], ["O", "8b", 0.0233, 0.3241, 0.2464], ["O", "8b", 0.0657, 0.4134, 0.8104], ["O", "8b", 0.0813, 0.0707, 0.5002], ["O", "8b", 0.223, 0.1139, 0.0933], ["O", "8b", 0.2425, 0.3262, 0.7174], ["O", "8b", 0.2445, 0.4727, 0.4062]], "relaxed_in": "r²SCAN+rVV10", "starting_structure": "a measured one from the Crystallography Open Database", "slab": {"atoms": 104, "thickness_A": 22.4, "surface_cell": {"a": 7.1, "b": 7.1, "gamma": 100.3}}}, "values": {"surface_energy_J_per_m2": 0.35, "ionisation_energy_eV": 7.7, "electron_affinity_eV": 1.5, "ionisation_energy_hse06_eV": 8.54, "electron_affinity_hse06_eV": 1.05, "gap_at_face_eV": 6.06, "filled_surface_states_above_valence_top_eV": 0.14, "tensile_surface_stress_averaged_over_directions_N_per_m": 0.0, "outer_atoms_move_out_from_slab_middle_A": {"H": -0.05}}, "ground_state": {"method": "r²SCAN+rVV10", "program": "dft", "energy_above_hull_meV_per_atom": 6, "magnetic_order": "none"}, "notes_on_the_results": {"notes": ["The gap is wider than any in our tests, so the band edges may be off by more than in those."]}, "run_times": {"this_property": ["The learned potential PET-OMat, first guess at the structure, which DFT may not use (52 atoms): 14 s on 4 vCPUs (AMD EPYC).", "The learned potential PET-OMat, screening and relaxations of candidate slabs, 5 runs: from 2.3 min (at most 128 atoms, 1 face) to 13 min (at most 200 atoms, 6 faces) on 16 vCPUs (AMD EPYC), summing to 34 min.", "r²SCAN+rVV10 relaxation in a fixed cell, 4 runs (cell with vacuum): from 52 s (52 atoms, 9 k-points, 11 steps) to 96 s (104 atoms, 4 k-points, 8 steps) on 16 vCPUs (Intel Xeon), summing to 4.9 min.", "r²SCAN+rVV10 single point, 12 runs: from 9 s (52 atoms, 3×3×3 k-mesh) to 70 s (260 atoms, 4 k-points, cell with vacuum) on 16 vCPUs, summing to 7.0 min.", "r²SCAN+rVV10 single point with band energies, 3 runs: from 7 s (52 atoms, 16 k-points, bands at 1 k-point) to 2.4 min (156 atoms, 6 k-points, bands at 12 k-points, cell with vacuum) on 16 vCPUs (Intel Xeon), summing to 3.9 min.", "r²SCAN+rVV10 single point with band energies (52 atoms, 8 k-points, bands at 1 k-point): 22 s on 4 vCPUs (Intel Xeon).", "HSE06 single point, 3 runs: from 21 s (52 atoms, 8 k-points) to 2.0 min (104 atoms, 4 k-points, cell with vacuum) on 16 vCPUs, summing to 3.2 min.", "Together these used 14 vCPU-hours.", "These runs were for 4 cuts of its faces together."]}}